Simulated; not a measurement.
{"title": "Selective deposition: a molecule's loss from a full layer of SiMe₂(nOct)(NMe₂) [(dimethylamino)dimethyl(octyl)silane] on bare Ru(0001), by heat", "notation": "A star marks what is bound to the surface. Where an atom or a bond is called the face's, it may be the layer's.", "scope": "Only a few sorts of loss were searched, and “the by-product” is whatever leaves the layer. The molecule's going back as it came isn't among them. What a scission leaves on the metal wasn't followed further.", "series": [{"series": "Selective deposition: a molecule's loss from a layer of SiMe₂(nOct)(NMe₂) [(dimethylamino)dimethyl(octyl)silane] on each surface, by heat", "what_changes": "the surface"}, {"series": "Selective deposition: a molecule's loss from a layer of each inhibitor on bare Ru(0001), by heat", "what_changes": "the inhibitor"}], "method": {"slab": "The slab was cut from the bulk crystal, with 4 atomic layers. The lowest 2 are held at the bulk's places. Its pattern was then repeated in a wider cell. It carries a layer of SiC₁₂H₂₈N from SiMe₂(nOct)(NMe₂), held by C–Ru and N–Ru bonds (SiMe₂(nOct)(NMe₂) → SiC₁₂H₂₈N* + ½ H₂), with 3 in the cell, or 1.9 per nm². Learned potentials proposed that packing, and it's full by our own criterion. For each sort of loss up to three molecules were tried, from the half that the potential finds better held (or the nearest pairs, for a disulfide), and the easiest is given. A weaker one may go sooner, and the last ones later. For this record DFT relaxed all but the 50 held atoms of the slab's 226 (Ru₁₀₀Si₃C₃₆H₈₄N₃), in a periodic cell of 13.49 by 13.49 Å at 120° (1.57 nm²) that is 32.5 Å high.", "dft": "Plane-wave PAW DFT, with a cutoff of 510 eV (around which the plane waves fade out), a 2×2 mesh of k-points shifted from Γ by 0.5 and 0.5 of a step, Gaussian smearing of 0.2 eV and a dipole correction. Structures were converged on r²SCAN+rVV10's own forces, to 0.03 eV/Å unless a doubt says otherwise, by our optimiser, in which a learned potential only chooses the next point. Each energy is then a single point with a search for lower electronic states, magnetic ones included. The values in optB88-vdW, rev-vdW-DF2 and RPBE are such single points on r²SCAN+rVV10's structures, and not those methods' own minima or saddles. RPBE has no dispersion term, so can put a state that dispersion binds, as it does a large adsorbed molecule, far too high.", "search_for_reactions": "The sorts of reaction were chosen by rule, from the molecule's groups and the face's sites. Each was searched with the potential PET-MAD (PET-MAD-S 1.6, learned from r²SCAN without spin), with D3(BJ) added, from many conformers at a few sites of each kind, by climbing from half-made bonds and by driving them. DFT followed the likeliest paths of the likeliest sorts, going by their tops and by how firmly their products are held. A product is its own path's, and a lower one may lie at another site. A saddle has a negative curvature in DFT, and was followed down on both sides. No barrier was searched for between the layer and a path's own start. A lower path, or another reaction altogether, may exist.", "warnings": "The optimiser's points go through the program's interface for dynamics, which can warn of a trajectory's energy whenever the search jumps to an unrelated structure. A real change of electronic state at a given structure shows against its single point, and is then listed as a doubt.", "states": "All of these are r²SCAN+rVV10's, unless a key names another method. An atom's number is its place in the cell, and a bonded neighbour is any atom within about 1.3 times the sum of the covalent radii, which at a saddle can be a mere contact. Energies count from the surface before the step, with any arriving gas far away. An imaginary wavenumber is from DFT's curvature along a direction that the optimiser's model gave, so its size is a lower limit. The dipole is the whole cell's, and is positive where its positive end is on top. Lists of vibrations hold the other atoms still, and so can give a smaller imaginary one. Positions are those of the molecule and the atoms that hold it, with the vacuum along +z."}, "known_errors": ["This method's transition states missed our check against measurements: r²SCAN+rVV10 put 18 of 19, mostly of small molecules on silicon and metals, lower against the gas than experiments do, and was off by 0.38 eV on average (76% of their mean size, or 3.7 decades in a rate at 250 °C), and rev-vdW-DF2 by 0.30 eV (59%). A second check judged r²SCAN+rVV10's mean errors by pass marks that we fixed beforehand. Its measurements are mostly of small molecules, and its desorptions mostly of weakly bound ones, near 200 K. The 55 free-energy barriers to desorption from metals were 22% off, mostly too high, which passes, but is no better than guessing one value for all (rev-vdW-DF2 was 30% off, mostly too low, and misses). Without Au and Ag r²SCAN+rVV10's error is 32%, which would miss. The 31 on bare oxides and graphite were 18% off, which passes (rev-vdW-DF2 was 29% off, and misses). The 20 prefactors of desorption were 1.5 decades off, mostly too high, which only just passes, but is no better than guessing one value for all. The 16 free-energy barriers to a first reaction on metals were 26% off, mostly too low, which misses (rev-vdW-DF2 was 26% off, mostly too low, and misses). The 14 free-energy barriers to a layer's decomposition on metals were 51% off, mostly too high, which misses, and is no better than guessing one value for all (rev-vdW-DF2 was 50% off, and misses). The worst was four times too high, in a perfect layer that left its fragments no free site, and 3 more layers gave no value. The 10 chances that a precursor reacts at a collision were 4.2 decades off, too high in 8, which misses, and is no better than guessing one value for all (rev-vdW-DF2 was 4.0 decades off, too high in 8, and misses). About half of those references are our estimates from the dose that saturates a face, whereas the calculation is for its best site. The 12 chances that H₂ or CH₄ reacts at a collision with a metal were 1.6 decades off, too high in 12, which passes (rev-vdW-DF2 was 1.0 decades off, too high in 10, and passes). The 43 full layers' densities were 27% off, which misses. On metals the outcome was right for 42 of 43 molecules that react on heating, and 18 of 27 that leave whole, which misses. Another 5 of its slowest cases hadn't ended. No rate was checked for a precursor of Mo, Ru or Hf, on a native oxide, or for any precursor on a layer.", "Outside the rates, energies are electronic ones, extrapolated to no smearing, with no zero-point, thermal or entropy terms and no spin–orbit coupling. They hold for this slab and coverage, and the slab's size wasn't varied for this case.", "The layer is one small, perfect patch, and its neighbours' rearranging adds noise to every energy. A molecule beside a gap, a step or an earlier loss may go much sooner. One that has made further bonds to the face or to its neighbours, which this layer leaves out, may go much later.", "These are calculated steps on ideal slabs, and no forecast of whether or where a film grows, even where the methods agree. A rule that we built on such steps called 22 of 50 published cases of selective deposition rightly (44%), where always saying “no selectivity” gets 25."], "doubts": ["Only the scission of one of each molecule's Si–C bonds was searched. Its other bonds may part far sooner.", "Some of these results are doubtful; see the notes after them."], "reactions": [{"sort": "Si–C scission", "equation": "C₁₂H₂₈NSi* → CH₂* + C₁₁H₂₆NSi*", "reacting_bonds": {"where_the_path's_search_began": "with the Si brought to a Ru atom bonded to one C and nine Ru, for the first molecule that was tried", "bonds_to_break": ["Si185–C190"], "pairs_that_the_search_drew_together": ["Si185–Ru79"], "bonds_free_to_break_or_stay": ["N219–Ru99"]}, "outcome": "One saddle was found on the path.", "doubts": ["Some of these results are doubtful; see the notes after them."], "reference": "Its energies count from another form of the surface, 0.31 eV below the prepared one in r²SCAN+rVV10.", "values": [{"quantity": "energy of the highest saddle, from the surface before it", "eV": {"r²SCAN+rVV10": 0.3, "optB88-vdW": 0.36, "rev-vdW-DF2": 0.27, "RPBE": 0.29}, "agreement": "The slab's 3 methods with dispersion agree on the sign, and span 0.09 eV, or 30% of r²SCAN+rVV10's value. RPBE, without dispersion, has the same sign as r²SCAN+rVV10."}, {"quantity": "reaction energy with all the products on the surface, from the surface before it", "eV": {"r²SCAN+rVV10": 0.1, "optB88-vdW": 0.2, "rev-vdW-DF2": 0.1, "RPBE": 0.14}, "agreement": "The slab's 3 methods with dispersion agree on the sign, and span 0.10 eV, about a value near zero. RPBE, without dispersion, has the same sign as r²SCAN+rVV10."}], "states": [{"state": "the path's start", "is": "a minimum", "energy_eV": 0.0, "lengths_Å": {"Si185–C190": 1.87, "Si185–Ru79": 3.17, "N219–Ru99": 2.36}}, {"state": "the saddle", "is": "a saddle", "energy_eV": 0.3, "lengths_Å": {"Si185–C190": 2.1, "Si185–Ru79": 2.6, "N219–Ru99": 2.27}, "imaginary_wavenumber_per_cm": 124, "bonded_neighbours_Å": {"Ru79": "C190 2.08, Si185 2.60, 9 Ru at 2.65 to 2.78", "Ru99": "N219 2.27, 9 Ru at 2.61 to 2.76", "Si185": "N219 1.84, C186 1.90, C200 1.94, C190 2.10, Ru79 2.60", "C190": "H191 1.10, H192 1.17, Ru79 2.08, Ru83 2.17, Ru78 2.20, Si185 2.10", "N219": "C220 1.47, C218 1.48, Si185 1.84, Ru99 2.27"}, "bader_charges_e": {"Ru79": -0.03, "Ru99": 0.13, "Si185": 2.58, "C190": -0.89, "N219": -1.39}, "work_function_eV": 3.25, "dipole_e_Å": 1.66}, {"state": "the path's end", "is": "a minimum", "energy_eV": 0.1, "lengths_Å": {"Si185–C190": 2.61, "Si185–Ru79": 2.43, "N219–Ru99": 2.25}, "bonded_neighbours_Å": {"Ru79": "C190 2.06, Si185 2.43, 9 Ru at 2.66 to 2.86", "Ru99": "N219 2.25, 9 Ru at 2.61 to 2.78", "Si185": "N219 1.85, C186 1.90, C200 1.95, Ru79 2.43", "C190": "H191 1.09, H192 1.22, Ru83 2.01, Ru79 2.06, Ru78 2.13", "N219": "C220 1.47, C218 1.47, Si185 1.85, Ru99 2.25"}, "bader_charges_e": {"Ru79": -0.12, "Ru99": 0.14, "Si185": 2.25, "C190": -0.55, "N219": -1.38}, "work_function_eV": 3.3, "dipole_e_Å": 1.61}], "vibrations_at_its_top": {"method": "r²SCAN+rVV10, harmonic, with imaginary wavenumbers written as negative", "moving_atoms": "C2H5RuSi", "zero_point_energy_less_the_reactants_eV": -0.04, "wavenumbers_per_cm": [3016, 2974, 2940, 2926, 2256, 1433, 1385, 1176, 1151, 1083, 997, 886, 783, 757, 700, 622, 580, 523, 462, 433, 384, 304, 262, 206, 178, 168, -58]}, "positions_Å": {"the saddle": "Ru78 6.79 0.78 12.30; Ru79 4.01 0.76 12.48; Ru83 5.38 3.15 12.34; Ru99 5.37 -1.59 12.39; Si185 4.48 0.05 14.93; C186 2.80 -0.34 15.74; C190 5.40 1.56 13.81; H191 5.30 2.41 14.51; H192 6.43 1.12 14.12; C200 5.29 0.75 16.54; C218 4.53 -2.70 15.19; N219 5.32 -1.57 14.65; C220 6.66 -1.67 15.25", "the path's end": "Ru78 6.78 0.77 12.31; Ru79 4.03 0.75 12.58; Ru83 5.39 3.21 12.33; Ru99 5.37 -1.62 12.40; Si185 4.16 -0.25 14.79; C186 2.55 -0.85 15.61; C190 5.46 1.72 13.68; H191 5.31 2.22 14.64; H192 6.48 1.14 14.02; C200 4.85 0.67 16.36; C218 4.51 -2.99 15.10; N219 5.20 -1.77 14.64; C220 6.50 -1.75 15.33"}, "notes_on_the_results": {"doubts": ["The search met a form of the surface 0.31 eV below the one that it began from, and energies count from the lower. A state that doesn't share that form may be too high by about as much."]}}], "rates": {"about": "Rates are by transition-state theory, from each named method's energies on r²SCAN+rVV10's structures, with a value for each temperature. The spread is the range of the methods' logarithms. rev-vdW-DF2 and optB88-vdW are close kin, so their agreement shows little. Gases are ideal, with their translation, rigid rotation, symmetry number and spin. Calculated vibrations are r²SCAN+rVV10's harmonic ones, of the whole molecule and of the surface's light atoms that it engages. A small imaginary one counts as real, and any under 50 cm⁻¹ is raised to that. Estimated vibrations come from a rule of ours, which turns a gas's rigid motions into soft vibrations and is fitted to calculated ones, so their prefactors are only typical ones. On 919 calculated states, most of them outside that fit, it misses the free energy's thermal part by 12% on average (about 13-fold in a rate at 280 °C), and by far more with bulky ligands, so it's shifted to match a like calculated state where there is one. “At once” marks a constant over kT/h, about 10¹³ s⁻¹, where this theory fails and no spread is given. A reaction's rate is how fast an unreacted site is converted for good, if that were its only reaction. A product can fall back until its by-product leaves, or until a further step uses it up, which is assumed to take a second. Only the time that a site spends unreacted is counted, so a rate can exceed that step's. Tunnelling, other conformers and a weakly bound molecule's free gliding are left out, so the spread isn't the whole error. These are single steps on an ideal face, and not rates of growth.", "celsius": [150, 250, 350, 450], "reactions": [{"equation": "C₁₂H₂₈NSi* → CH₂* + C₁₁H₂₆NSi*", "note": "By r²SCAN+rVV10 at 150 °C its product mostly falls back, so its rate rests on the assumed further step, and would be higher if that is quicker, as when its parts move apart on the metal or one of them desorbs.", "vibrations": "calculated and estimated", "over_its_transition_state": {"log10_prefactor_per_second_at_250_C": 13.1, "arrhenius_activation_energy_eV_at_250_C": {"r²SCAN+rVV10": 0.29, "rev-vdW-DF2": 0.26, "optB88-vdW": 0.35}, "log10_rate_constant_per_second": {"r²SCAN+rVV10": [9.7, 10.3, 10.8, 11.1], "rev-vdW-DF2": [10.0, 10.6, 11.0, 11.3], "optB88-vdW": [8.9, 9.7, 10.3, 10.7], "spread": [1.1, 0.9, 0.7, 0.6]}}, "log10_reverse_rate_constant_per_second": {"r²SCAN+rVV10": [9.2, 10.0, 10.6, 11.0], "rev-vdW-DF2": [9.6, 10.3, 10.8, 11.2], "optB88-vdW": [9.7, 10.4, 10.9, 11.3], "spread": [0.5, 0.4, 0.3, 0.3]}, "log10_rate_of_first_reaching_its_product_per_site_per_second": {"r²SCAN+rVV10": [9.7, 10.3, 10.8, 11.1], "rev-vdW-DF2": [10.0, 10.6, 11.0, 11.3], "optB88-vdW": [8.9, 9.7, 10.3, 10.7], "spread": [1.1, 0.9, 0.7, 0.6]}, "log10_rate_per_site_per_second": {"r²SCAN+rVV10": [0.4, 0.3, 0.2, 0.1], "rev-vdW-DF2": [0.4, 0.3, 0.2, 0.1], "optB88-vdW": [-0.7, -0.7, -0.6, -0.6], "spread": [1.1, 1.0, 0.8, 0.7]}}]}, "notes_on_the_results": {"doubts": ["In C₁₂H₂₈NSi* → CH₂* + C₁₁H₂₆NSi* nothing was followed to the gas. Its products lie where the path ended, which may be far above their lowest places. So the molecule may decompose nearly as fast as it crosses that top.", "Of the layer's molecules, 1 broke further as it was packed. Only the others were tried, and the best held of those where the better-held half has none."]}, "run_times": ["r²SCAN+rVV10 relaxation, with the learned potential PET-MAD choosing the steps, 2 runs (226 atoms): 758 to 1,211 s each on 16 vCPUs (Intel Xeon).", "r²SCAN+rVV10 single point, with a search for lower electronic states, 5 runs (226 atoms): 1,952 to 8,344 s each on 16 vCPUs (AMD EPYC, Intel Xeon).", "search for the step's paths with the learned potential PET-MAD and D3(BJ) (226 atoms): 5,151 s on 32 vCPUs (AMD EPYC).", "r²SCAN+rVV10 search for saddles and their ends in the DFT code, with the learned potential PET-MAD choosing the steps (226 atoms): 1,980 s on 16 vCPUs (AMD EPYC).", "rev-vdW-DF2 single point, with a search for lower electronic states (226 atoms): 1,500 s on 16 vCPUs (AMD EPYC).", "optB88-vdW single point, with a search for lower electronic states (226 atoms): 1,530 s on 16 vCPUs (AMD EPYC).", "RPBE single point, with a search for lower electronic states (226 atoms): 3,096 s on 16 vCPUs (Intel Xeon).", "rev-vdW-DF2 single points on 2 structures in the DFT code, with a search for lower electronic states (226 atoms): 3,663 s on 16 vCPUs (Intel Xeon).", "optB88-vdW single points on 2 structures in the DFT code, with a search for lower electronic states (226 atoms): 1,844 s on 16 vCPUs (AMD EPYC).", "RPBE single points on 2 structures in the DFT code, with a search for lower electronic states (226 atoms): 1,875 s on 16 vCPUs (AMD EPYC).", "r²SCAN+rVV10 force constants by finite differences in the DFT code, 2 runs (226 atoms): 7,793 to 11,940 s each on 16 vCPUs (Intel Xeon)."]}